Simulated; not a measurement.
{"formula": "CaY2Mg6", "space_group": "P6/mmm", "property": "plasma frequency and Fermi velocity", "method": {"name": "r²SCAN", "program": "The DFT code and BoltzTraP2 26.3.1", "known_error": "In our tests on 28 metals, its plasma frequencies missed the measured ones by 13% in the median and were mostly too high, most of all in the magnets Fe and FeSn, at 1.7 and 2.6 times the measured."}, "notes": ["BoltzTraP2 interpolated the bands from 1188 irreducible k-points. The sums over the Fermi surface are at 300 K, without spin–orbit coupling. The plasma frequency is Drude's, unscreened. All electrons are taken to have one mean free path λ, which isn't calculated. Correlations that make electrons heavier are left out.", "These are the figures of the magnetic order that is given, and can change much with that order."], "caution": "The crystal's structure or ground state is in some doubt; see the notes after the results.", "structure": {"cell": {"a": 9.075, "c": 3.431}, "sites": [["Ca", "1a", 0, 0, 0], ["Y", "2c", "1/3", "2/3", 0], ["Mg", "6k", 0.337, 0, 0.5]], "relaxed_in": "r²SCAN", "starting_structure": "a calculated one from the Alexandria database"}, "values": {"plasma_frequency_eV": 4.0, "rms_fermi_velocity_1e5_m_per_s": 4.51, "resistivity_times_mean_free_path_1e-16_ohm_m2": 15.5, "lowest_plasma_frequency_eV": 3.56, "highest_plasma_frequency_eV": 4.76, "resistivity_times_mean_free_path_along_best_axis_1e-16_ohm_m2": 10.6, "resistivity_times_mean_free_path_along_worst_axis_1e-16_ohm_m2": 20.3, "spin_polarisation_of_current_percent": 5}, "ground_state": {"method": "r²SCAN", "program": "dft", "energy_above_hull_meV_per_atom": 58, "magnetic_order": "ferromagnetic", "kind_of_order_is_decided_in_this_method": false}, "notes_on_the_results": {"notes": ["The plasma frequency is 3.56 eV in the ab plane and 4.76 along c, with a root mean square of 4.00.", "The resistivity times λ is 20.3 × 10⁻¹⁶ Ω m² in the ab plane and 10.6 along c, with a harmonic mean of 15.5.", "The mean plasma frequency is 2.89 eV for the majority spin and 2.76 eV for the minority spin, which add in squares. In these sums the two spins have 0.40 and 0.42 states per eV and atom, with root-mean-square velocities of 4.68 and 4.34 × 10⁵ m/s. With one relaxation time, the current's spin polarisation is 5%, in favour of the majority spin.", "The remaining notes are on the crystal's structure and ground state.", "The magnetic order is undecided, since the lowest states are too close to rank with confidence. DFT often gives a metal weak moments that the real one lacks, so this one's may not be real."]}, "run_times": {"this_property": ["r²SCAN single point with band energies, 10 runs (9 atoms, 504 k-points, spin-polarised): from 15 s (bands at 196 k-points) to 37 s (bands at 594 k-points) on 16 vCPUs (AMD EPYC), summing to 4.3 min.", "BoltzTraP2, band interpolation and Boltzmann transport, 5 runs (9 atoms): from 9 s (17 bands, 40 irreducible k-points) to 26 s (18 bands, 1,188 irreducible k-points) on 4 vCPUs (AMD EPYC), summing to 75 s.", "Together these used 73 vCPU-minutes."]}}